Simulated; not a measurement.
{"formula": "Cu6Zn3As4S12", "space_group": "R3", "property": "point defect", "of": {"defect": "As vacancy", "site": ["As", "9b", 0.1629, 0.1168, 0.9969]}, "method": {"name": "r²SCAN supercell at one k-point, searched from several starting structures in PBEsol, corrected for its size, and set against HSE06's band edges", "program": "VASP 6.6.1, with our DFT code for the band edges and the permittivity, and pydefect 0.10.1 for the correction", "known_error": "This sort of defect wasn't checked systematically, but donors' levels deeper than 0.1 eV were 0.4 eV from measured ones on average, and anion vacancies' 0.6 eV; formation energies were 0.5 eV off for Schottky and Frenkel pairs, nearly all in halides, and a like calculation of neutral oxygen vacancies was 0.8 eV off."}, "notes": ["The remaining notes are on the crystal's structure and ground state.", "r²SCAN puts Cu's and Ag's filled d levels too high, so such a compound's gap is typically 0.6 to 1.1 eV too narrow, and can close."], "caution": "Some of these results are doubtful; see the notes after them.", "structure": {"cell": {"a": 13.43, "c": 9.141}, "sites": [["Cu", "9b", 0.037, 0.592, 0], ["Cu", "9b", 0.0526, 0.1674, 0.6776], ["Zn", "9b", 0.1067, 0.3584, 0.9963], ["As", "3a", 0, 0, 0.3121], ["As", "9b", 0.1629, 0.1168, 0.9969], ["S", "9b", 0.0311, 0.5977, 0.7501], ["S", "9b", 0.0453, 0.1694, 0.4274], ["S", "9b", 0.1052, 0.3551, 0.7393], ["S", "9b", 0.1921, 0.1317, 0.7541]], "relaxed_in": "r²SCAN", "starting_structure": "a calculated one from the Materials Cloud three-dimensional crystals database, as copied in the data set Massive Atomic Diversity"}, "values": {"host_band_gap_eV": 1.64, "stable_charges": null, "transition_levels": [{"charges": "0/-1", "above_valence_band_eV": null, "below_conduction_band_eV": null}, {"charges": "-1/-2", "above_valence_band_eV": null, "below_conduction_band_eV": null}, {"charges": "-2/-3", "above_valence_band_eV": null, "below_conduction_band_eV": null}], "formation_energy_with_fermi_level_at_valence_band_top_eV": {"+1": 1.97, "0": null, "-1": null, "-2": null, "-3": null}, "formation_energy_with_fermi_level_in_mid_gap_eV": null, "growth_for_these_energies": {"favours_the_defect": "most", "chemical_potentials_from_elements_at_0_K_eV": {"As": 0.0}, "in_equilibrium_with": ["the phases into which the crystal would decompose, in its place", "elemental As"]}, "unpaired_electrons": {"-1": 2, "-2": null, "-3": null}}, "ground_state": {"method": "r²SCAN", "program": "our DFT code", "energy_above_hull_meV_per_atom": 32, "magnetic_order": "none"}, "notes_on_the_results": {"notes": ["Charges from +3 to −3 were calculated, in a supercell of 50 atoms whose images lie 9.9 Å apart. There, at one mean-value k-point, away from Γ, VASP relaxed 40 defect structures with PBEsol, and then, with r²SCAN, the best at each charge that the defect held. A relaxation stops, often at its first step in the second functional, once it is predicted to gain under 4 meV more in the first or 8 meV in the second, and that gain is counted. One that runs out of steps may have up to 50 meV left. The size correction (after Kumagai and Oba) uses a static permittivity of 12.1 to 12.3 by axis. Of two sites it is on the one that is lowest at a charge of −3, by 0.03 eV in PBEsol. Its other charges were started only there, and on another site its levels may differ.", "Aligned by the mean electrostatic potential, HSE06's valence-band top lies 0.55 eV below r²SCAN's, and its conduction-band bottom 0.16 eV above r²SCAN's, whose gap is 0.93 eV with the supercell's settings. Unless it is said below, a deep level stays put while those edges move, so its depth changes by that edge's shift.", "The level (0/−1) isn't given: a further hole may well be held like the one before it, but this method can't show how deeply.", "At a charge of −3, its 3 nearest S (at first 2.25 to 2.36 Å away) move about 0.1 Å inwards. At a charge of −2, with one unpaired electron and 58% of the atoms' spin on one S and two Cu, its 3 nearest S (at first 2.25 to 2.36 Å away) move by up to 0.1 Å outwards and 0.1 Å inwards. At a charge of −1, with two unpaired electrons and 56% of the atoms' spin on one S and four Cu, its 3 nearest S (at first 2.25 to 2.36 Å away) move by up to 0.1 Å outwards and 0.2 Å inwards. At a charge of +1, one S atom nearby moves 2.4 Å, into the empty site, and then has 2 S at 2.10 to 2.13 Å.", "These energies put the crystal 32 meV per atom above its competing phases of other formulas, so it is taken as level with them, which narrows the chemical potentials' range or fixes them.", "At a charge of −1 or above, the vacancy's holes can bond the anions around it in many ways. So further starting structures brought those anions together, or moved one towards the empty site. The most promising new structures, if any, were also relaxed in r²SCAN, and count where it finds them clearly lower. A still lower one isn't ruled out. That near the conduction-band bottom, and at so high a charge, (−2/−3) may not lie in the gap at all, given the error of the correction for the cell's size.", "This method gives each carrier all of its band edge's move from r²SCAN to HSE06, or none of it, though a carrier may really take a part. Carriers that several atoms near the defect share are given none, which may leave the calculated state too low at a charge of −1 and −2. So the energy at a charge of −1 turns on that, and isn't settled. That leaves the list of stable charges, the formation energy in mid-gap and the levels (+1/−1) and (−1/−2) unsettled.", "These further numbers aren't settled. By r²SCAN's own states, at +1, 0, −1, −2 and −3, (0/−1) lies 0.30 eV inside the valence band.", "With the Fermi level at the conduction-band bottom, Zn on As's site and a distant vacancy of Zn together seem to cost less, so there this vacancy may turn into such a pair. Whether a charge more positive than 0 is stable isn't known, since that turns on an energy that this method can't give.", "These numbers aren't settled, and are only for information. The charges that came out stable are +1, −1, −2 and −3. With the Fermi level at the valence-band top, the formation energy came out at 2.12 eV or less at a charge of 0 and 2.19 eV at −1. A bound isn't a run's energy, but that of the next charge with a weakly bound carrier added.", "With the Fermi level near enough to the conduction-band bottom its energy is below zero, so it would form until it had pushed the Fermi level back.", "The size correction reaches 2.2 eV, so the energy at a charge of −3 is less sure. The level (−2/−3) lies inside r²SCAN's own conduction band, and would leave the gap if it moved with that edge to HSE06's. Each charge's spin was chosen at a k-point that splits degenerate levels, and in PBEsol unless another came close there, so a higher one may be the true one. Only the nearest neighbours are listed, so longer bonds may be left out.", "Separate calculations, on this crystal or similar ones, suggest that, at a charge of −2 or −3, the vacancy may have a lower structure than this search found, in which an atom of another element has left its own site for the empty one. So the values that this is estimated to change most aren't given, and others may be off by some tenths of an eV. The other values and notes are for the structures that were found, which may persist behind a barrier that wasn't calculated."]}, "run_times": {"this_property": ["Our DFT code, r²SCAN single point (25 atoms, 3×3×3 k-mesh): 21 s on 4 vCPUs (AMD EPYC).", "Our DFT code, HSE06 single point with band energies (25 atoms, 28 k-points, bands at 2 k-points): 4.5 min on 16 vCPUs (AMD EPYC).", "Our DFT code, r²SCAN single point with band energies (25 atoms, 54 k-points, bands at 4 k-points): 17 s on 16 vCPUs (AMD EPYC).", "Our DFT code, r²SCAN DFPT Γ-point phonons, permittivity and Born charges with their ground state (25 atoms, 4×4×4 k-mesh, further k-points of its own for the field's response): 6.5 min on 16 vCPUs (AMD EPYC).", "pydefect, finite-size charge corrections, 51 runs: 2 to 4 s each on 4 vCPUs, summing to 1.9 min.", "Its runs, timed or not, include those on the perfect crystal, and any on an element, but not those behind its hull of competing phases."]}}